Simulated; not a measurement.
{"formula": "CdAlSbTe", "space_group": "R3m", "property": "point defect", "of": {"defect": "Sb on Te's site"}, "method": {"name": "DD-RSH-CAM supercell at one k-point, with the atoms held where r²SCAN+rVV10 left them after a search in PBEsol, and corrected for its size", "program": "VASP 6.6.1, with our DFT code for the band gap and the permittivities, and pydefect 0.10.1 for the correction", "known_error": "This sort of defect wasn't checked systematically, but donors' levels deeper than 0.1 eV were 0.4 eV from measured ones on average, and anion vacancies' 0.2 eV."}, "notes": ["Charges from +1 to −1 were calculated, in a supercell of 48 atoms whose images lie 11.8 Å apart. There, at one mean-value k-point, away from Γ, VASP relaxed eight defect structures with PBEsol, and then, with r²SCAN+rVV10, the best at each charge that the defect held. A relaxation stops, often at its first step in the second functional, once it is predicted to gain under 4 meV more in the first or 8 meV in the second, and that gain is counted. One that runs out of steps may have up to 50 meV left. The size correction (after Kumagai and Oba) uses a static permittivity of 11.0 to 11.6 by axis.", "Only the nearest neighbours are listed, so longer bonds may be left out.", "The remaining notes are on the crystal's structure and ground state.", "The gap in r²SCAN+rVV10 is typically 20 to 30% too narrow, by our tests.", "With spin–orbit coupling a gap in r²SCAN+rVV10 is usually too narrow, so it needn't be nearer the real one than the gap without."], "caution": "Some of these results are doubtful; see the notes after them.", "values": {"host_band_gap_eV": 1.97, "stable_charges": [0, -1], "transition_levels": [{"charges": "0/-1", "above_valence_band_eV": null, "below_conduction_band_eV": null}]}, "structure": {"cell": {"a": 4.44, "c": 22.177}, "sites": [["Cd", "3a", 0, 0, 0], ["Al", "3a", 0, 0, 0.4946], ["Sb", "3a", 0, 0, 0.1249], ["Te", "3a", 0, 0, 0.614]], "relaxed_in": "r²SCAN+rVV10", "starting_structure": "a calculated one from the Materials Project"}, "ground_state": {"method": "r²SCAN+rVV10", "program": "our DFT code", "energy_above_hull_meV_per_atom": 15, "magnetic_order": "none"}, "notes_on_the_results": {"notes": ["VASP then ran DD-RSH-CAM on two of the defect's structures and on the perfect cell, with the atoms held. Those are the states that were stable in r²SCAN or might become so, and the hybrid hasn't tested any other charge. The valence-band top is the perfect cell's highest level, moved by r²SCAN's step from its k-point to the true top, and the gap of 2.0 eV is DD-RSH-CAM's by our DFT code. These values leave out spin–orbit coupling, which narrows the ground state's gap by 0.23 eV. DD-RSH-CAM's share of exact exchange falls from 100% at short range to 11% at long range, which is the inverse of the crystal's electronic permittivity, and is half way between at 0.4 Å.", "A carrier is widely spread in the hybrid. In so small a cell its exchange with itself and the size correction then make its level too deep, so that isn't settled. In our tests such acceptors came out 0.15 to 0.35 eV deeper than measured.", "As the Fermi level rises through the gap, the defect's charge goes from 0 to −1. (0/−1) isn't settled, and came out 0.38 eV above the valence-band top and 1.59 eV below the conduction-band bottom. No positive state was found to be stable in the gap.", "Counting from the valence-band top, the study from r²SCAN+rVV10's energies, in HSE06's gap of 1.8 eV, has (0/−1) at 0.18 eV. That puts (0/−1) 1.59 eV below HSE06's conduction-band bottom.", "At a charge of −1, it has 1 Al at 2.59 Å and 3 Cd at 2.72 Å, where Te had 1 Al at 2.65 Å and 3 Cd at 2.82 Å. At a charge of 0, with one unpaired electron, it has 1 Al at 2.61 Å and 3 Cd at 2.72 to 2.77 Å, where Te had 1 Al at 2.65 Å and 3 Cd at 2.82 Å.", "At a charge of 0 a carrier has a wide orbital, which in so small a cell gains up to 0.18 eV too much by exchange with itself, so it may be bound that much less."]}, "run_times": {"this_property": ["Our DFT code, r²SCAN DFPT permittivity and Born charges with their ground state (4 atoms, 196 k-points, 784-point k-mesh for the density and further k-points of its own for the field's response): 1.9 min on 4 vCPUs (Intel Xeon 6975P-C).", "Our DFT code, RPA@r²SCAN dielectric matrix at one q-point with its ground state (4 atoms, 4 k-points, 1,133 empty bands, 150 eV screening cutoff): 6 s on 16 vCPUs (AMD EPYC).", "Our DFT code, DD-RSH-CAM single point (4 atoms, 108 k-points): 30 s on 16 vCPUs (Intel Xeon).", "Our DFT code, r²SCAN single point, 2 runs (4 atoms): 2 s (75 k-points) and 7 s (338 k-points) on 4 vCPUs.", "Our DFT code, r²SCAN single point with band energies, 3 runs (4 atoms): from 3 s (75 k-points, bands at 3 k-points) to 14 s (196 k-points, bands at 4 k-points) on 4 vCPUs (AMD EPYC), summing to 23 s.", "Our DFT code, HSE06 single point with band energies (4 atoms, 75 k-points, bands at 1 k-point): 25 s on 16 vCPUs (AMD EPYC).", "Our DFT code, r²SCAN DFPT Γ-point phonons, permittivity and Born charges with their ground state (4 atoms, 108 k-points, 432-point k-mesh for the density and further k-points of its own for the field's response): 3.5 min on 4 vCPUs (Intel Xeon).", "pydefect, finite-size charge corrections, 8 runs: 2 to 3 s each on 4 vCPUs, summing to 17 s.", "Its runs, timed or not, include those on the perfect crystal, and the semilocal search for the defect's structures."]}}